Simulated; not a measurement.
{"formula": "RbVF4", "space_group": "C2/c", "property": "refractive index and optical absorption", "method": {"name": "r²SCAN+U by independent particles, moved to HSE06's gap, without excitons, local fields, phonons or spin–orbit coupling", "program": "dft", "known_error": "We have no test on magnets, and in our tests on 54 other crystals with direct gaps over 1.2 eV, it missed the refractive index measured below the gap by 3% on average."}, "notes": ["The onsets share the error of HSE06's gap. In our tests on 44 magnetic insulators of 3d metals, HSE06 missed the measured gap, mostly an edge of absorption, by 0.7 eV on average, and was usually too wide.", "The remaining notes are on the crystal's structure and ground state.", "In our tests on five chlorides and bromides, the gap in r²SCAN with a U was up to 1.5 eV too narrow. We have tested no fluoride, whose gap may be several eV too narrow.", "r²SCAN+U can choose the wrong magnetic order, or give one to a crystal that really has none."], "caution": "Some of these results are doubtful; see the notes after them.", "values": {"refractive_index_at_long_wavelengths": 1.52, "electronic_permittivity": 2.3, "refractive_index_at_589_nm": 1.53, "refractive_index_at_589_nm_by_polarisation": {"along b": 1.52, "along c": 1.53, "perpendicular to the bc plane": 1.55}, "birefringence_at_long_wavelengths": 0.034, "birefringence_at_589_nm": 0.028, "abbe_number": 35, "onset_of_direct_absorption_at_1_per_μm_eV": 3.57, "onset_above_band_gap_eV": 0.06, "onset_of_direct_absorption_at_10_per_μm_eV": 3.62, "direct_absorption_at_589_nm_per_μm": 0, "efficiency_of_an_ideal_solar_cell_0.5_μm_thick_by_direct_absorption_percent": 0.8}, "structure": {"cell": {"a": 13.778, "b": 5.371, "c": 5.307, "beta": 111.15}, "sites": [["Rb", "4e", 0, 0.2402, 0.25], ["V", "4c", 0.25, 0.25, 0], ["F", "8f", 0.1043, 0.2937, 0.8442], ["F", "8f", 0.2305, 0.0713, 0.2942]], "relaxed_in": "r²SCAN+U (U = 1 eV on V)", "starting_structure": "a calculated one from the Open Quantum Materials Database"}, "ground_state": {"method": "r²SCAN+U", "program": "dft", "energy_above_hull_meV_per_atom": 6, "magnetic_order": "ferromagnetic", "kind_of_order_is_decided_in_this_method": false}, "notes_on_the_results": {"notes": ["Every transition is moved up by 1.78 eV, which makes the least direct gap 3.52 eV, as in HSE06. That is also its band gap, to within 0.02 eV.", "The transition across r²SCAN+U's least direct gap, at Γ, is forbidden or nearly so: its Kane energy 2|p|²/m is under 0.01 eV. No transition at that point up to 3.0 eV higher has a mean Kane energy of 1 eV.", "Some polarisation reaches 1 per μm at 3.56 eV, and at 3.64 eV all of them do, a spread of 0.09 eV. The first polarisation lies along b and the last perpendicular to the bc plane, 90° apart.", "Up to 11 eV, the mean ε₂, smoothed by 0.1 eV, has 5 peaks, of which the lowest in energy and the most prominent are 0.91 at 3.7 eV, 1.1 at 7.5 eV, 1.2 at 8.9 eV and 2.1 at 10.2 eV.", "The shift exceeds the gap that it corrects, so the strength of the absorption near the edge is uncertain. Where that absorption is strong, the index is uncertain too, even at long wavelengths. In a magnet one shift for all transitions is crude, and those within an ion's own shell, which colour many such crystals, are missing.", "The remaining notes are on the crystal's structure and ground state.", "The crystal lies 6 meV per atom above another structure of this formula, one built by analogy with a form of RbMnF₄, in space group Pbcm.", "The magnetic order is undecided, since the lowest states are too close to rank with confidence."]}, "run_times": {"this_property": ["HSE06 single point with band energies (12 atoms, 42 k-points, bands at 6 k-points, spin-polarised): 53 s on 16 vCPUs (Intel Xeon).", "r²SCAN+U single point with independent-particle optics (12 atoms, 200 k-points, 100-point k-mesh for the optics, 101 bands, k·p interpolation between the k-points, spin-polarised): 44 s on 16 vCPUs (Intel Xeon).", "r²SCAN+U single point with independent-particle optics (12 atoms, 200 k-points, 1 k-point for the optics, 29 empty bands, spin-polarised): 19 s on 16 vCPUs (AMD EPYC).", "Together these used 31 vCPU-minutes."]}}